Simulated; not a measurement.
{"formula": "Rh2GeSb", "space_group": "P2_1/m", "property": "orbital make-up of the electronic states", "method": {"name": "r²SCAN, with Löwdin's projections of the states", "program": "our DFT code", "known_error": "In our tests on 61 crystals, our DFT code and VASP agreed within 0.05 eV on a centre and 1 point on a share nine times in ten, but another choice of orbitals often changes a share by 10 to 60% of itself, and typically moves a centre by 0.1 eV, or by 0.3 for an early metal's d and 0.7 for a metal's p."}, "notes": ["Our DFT code projects the states on free atoms' orbitals, made orthogonal by Löwdin's method, and our own script averages over energy, so counts and shares are approximate.", "A shell's centre is the mean energy of the middle 80% of its filled states, over all its element's atoms, and its marks are the means around their 10% and 90% points. Its count includes its share of the bonds, so a formally empty shell has one too.", "Energies are from the Fermi level, and states are counted down to −12 eV, or −17 for Ge 4s, Ge 4p, Sb 5s and Sb 5p. A shell may have gaps between its marks, so its centre is a mean and needn't be a level. Weight in a distant band can pull a mark far out, and the centre too.", "Densities of states are of both spins, and are converged to about 5%, except beside narrow peaks and in dips. Those at the Fermi level are averaged over about 0.1 eV, so beside a steep edge they take in its tail.", "The rest of the states lies in shells that aren't named, such as most elements' outer s, or in no orbital, as between the atoms. Most metals' empty p shells aren't projected on, so their neighbours' counts and shares take in part of that weight.", "These states are calculated without spin–orbit coupling, which would split Sb 5p."], "values": {"filled_shells": {"Rh 4d": {"electrons_per_atom": 8.4, "centre_eV": -2.86, "lower_mark_eV": -5.2, "upper_mark_eV": -1.2}, "Ge 4s": {"electrons_per_atom": 1.4, "centre_eV": -9.04, "lower_mark_eV": -10.6, "upper_mark_eV": -4.6}, "Ge 4p": {"electrons_per_atom": 2.6, "centre_eV": -3.7, "lower_mark_eV": -6.8, "upper_mark_eV": -1.0}, "Sb 5s": {"electrons_per_atom": 1.6, "centre_eV": -10.25, "lower_mark_eV": -12.1, "upper_mark_eV": -5.1}, "Sb 5p": {"electrons_per_atom": 3.1, "centre_eV": -4.25, "lower_mark_eV": -7.0, "upper_mark_eV": -1.2}}, "states_at_the_fermi_level_per_eV_per_atom": 0.17, "mean_states_per_eV_per_atom_in_ranges_from_the_fermi_level": {"−1.5 to 0 eV": 0.63, "−0.3 to 0 eV": 0.21, "0 to 0.3 eV": 0.16, "0 to 1.5 eV": 0.36}, "shares_at_the_fermi_level_percent": {"Rh 4d": 52, "Sb 5p": 19, "Ge 4p": 17, "Sb 5s": 4, "Ge 4s": 3, "the rest": 5}, "states_at_the_fermi_level_per_eV_per_atom_of_its_element": {"Rh 4d": 0.18, "Ge 4s": 0.018, "Ge 4p": 0.12, "Sb 5s": 0.029, "Sb 5p": 0.13}}, "structure": {"cell": {"a": 5.676, "b": 3.739, "c": 6.392, "beta": 90.17}, "sites": [["Rh", "2e", 0.0018, 0.25, 0.2198], ["Rh", "2e", 0.4957, 0.25, 0.3112], ["Ge", "2e", 0.8057, 0.25, 0.5803], ["Sb", "2e", 0.2992, 0.25, 0.9115]], "relaxed_in": "r²SCAN", "starting_structure": "a calculated one from the Open Quantum Materials Database"}, "ground_state": {"method": "r²SCAN", "program": "our DFT code", "energy_above_hull_meV_per_atom": 17, "magnetic_order": "none"}, "notes_on_the_results": {"notes": ["Within 1.5 eV of the Fermi level the density of states, per eV and atom and averaged over about 0.1 eV, is highest (1.42) at the lower end of that range. Within 1.5 eV of the Fermi level it is lowest (0.15) at +0.20 eV.", "The remaining notes are on the crystal's structure and ground state.", "The crystal lies 17 meV per atom above another structure of this formula, one built by analogy with a form of Rh₂GeP, in space group P2_1/c."]}, "run_times": {"this_property": ["Our DFT code, r²SCAN single point with density of states (8 atoms, 360 k-points, 2,376-point k-mesh for the density of states): 31 s on 16 vCPUs (AMD EPYC)."]}}